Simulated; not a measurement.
{"formula": "LaRu4Sb12", "space_group": "Im-3", "property": "the elastic constants, and the bulk, shear and Young's moduli", "method": {"name": "small strains, starting from the crystal as relaxed in revTPSS", "program": "VASP 6.6.1", "run_in": "revTPSS", "as_run": ["VASP strained the relaxed crystal, in revTPSS."], "in_general": "The cell is strained slightly along each independent direction, its atoms are relaxed, and the elastic constants are read from the stresses, in the ground state's own method and magnetic order. The moduli are Hill's means for a dense polycrystal at 0 K. They say how a perfect crystal gives at first, and nothing of when it yields or breaks. Our DFT code, VASP or ABINIT gives the forces and stresses, and our own scripts fit the constants to them. Outside our DFT code they also relax the atoms, and they correct VASP's stress for its cutoff."}, "notes": ["VASP strained the relaxed crystal, in revTPSS."], "values": {"bulk_modulus_in_GPa": null, "shear_modulus_in_GPa": null, "Young's_modulus_in_GPa": null}, "structure": {"cell": {"a": 9.344}, "sites": [["La", "2a", 0, 0, 0], ["Ru", "8c", 0.25, 0.25, 0.25], ["Sb", "24g", 0, 0.1594, 0.3402]], "relaxed_in": "revTPSS", "starting_structure": "a calculated one from the Materials Project"}, "notes_on_the_results": {"notes": ["Stiffness: no result. A strained cell's calculation didn't finish."]}, "run_times": {"this_calculation": ["The learned potential PET-OMat, finite-difference Hessian to precondition DFT's relaxation (17 atoms): 14 s on 4 vCPUs (AMD EPYC).", "VASP, revTPSS relaxation in a fixed cell for the elastic constants, unfinished (17 atoms, 7×7×7 k-mesh): 5.0 h on 32 vCPUs (AMD EPYC).", "Together these used 160 vCPU-hours."]}}